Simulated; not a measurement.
{"formula": "WSe2", "space_group": "P-6m2", "property": "refractive index and optical absorption", "method": {"name": "r²SCAN+rVV10 by independent particles, moved to HSE06's gap, without excitons, local fields, phonons or spin–orbit coupling", "program": "dft", "known_error": "In our tests on 54 crystals with direct gaps over 1.2 eV, it missed the refractive index measured below the gap by 3% on average, while Abbe numbers were about a quarter too high, and absorption near the edge was often only half the measured."}, "notes": ["Local fields would lower the index and the absorption most for light polarised perpendicular to its layers. In our tests on four layered semiconductors, that index less the one within the layers was 0.2 to 0.6 too high, so a large birefringence may be half the real one, and a small one many times too small or of the wrong sign. If p, d or f levels of W form a band edge, spin–orbit coupling mixes them, which can shrink the spread between polarisations.", "The onsets share the error of HSE06's gap. In our tests on 150 semiconductors to which it gave 1 to 4 eV, HSE06 missed the measured gap by 0.3 eV on average, and was up to about 1 eV too narrow in ionic ones.", "The remaining notes are on the crystal's structure and ground state.", "The gap in r²SCAN+rVV10 is typically 20 to 30% too narrow, by our tests.", "With spin–orbit coupling a gap in r²SCAN+rVV10 is usually too narrow, so it needn't be nearer the real one than the gap without."], "caution": "Some of these results are doubtful; see the notes after them.", "structure": {"cell": {"a": 3.297, "c": 7.185}, "sites": [["W", "1a", 0, 0, 0], ["Se", "2h", "1/3", "2/3", 0.2319]], "relaxed_in": "r²SCAN+rVV10", "starting_structure": "a calculated one from the Alexandria database"}, "values": {"refractive_index_at_long_wavelengths": 3.24, "electronic_permittivity": 10.6, "refractive_index_at_589_nm": 4.05, "refractive_index_at_589_nm_by_polarisation": {"across c": 4.6, "along c": 2.93}, "birefringence_at_long_wavelengths": 0.725, "birefringence_at_589_nm": 1.67, "abbe_number": null, "onset_of_direct_absorption_at_1_per_μm_eV": 2.01, "onset_above_band_gap_eV": 0.12, "onset_of_direct_absorption_at_10_per_μm_eV": 2.11, "direct_absorption_at_589_nm_per_μm": 10, "efficiency_of_an_ideal_solar_cell_0.5_μm_thick_by_direct_absorption_percent": 20.8}, "measured": ["Measured on WSe2 (P63/mmc): refractive index 4.5 (at 589 nm, only one index listed).", "Measured on WSe2 (P63/mmc): refractive index 3.99 (at 1550 nm, in the basal plane, spectroscopic ellipsometry).", "Measured on WSe2 (P63/mmc): refractive index 4.5.", "Measured on WSe2 (2H, P63/mmc): refractive index 4.35 (single crystal, in the basal plane, 298 K, long-wavelength limit, interference fringes).", "Measured on WSe2 (layered, uniaxial, P63/mmc): size of the birefringence 1.34 (at 1550 nm, optically negative, spectroscopic ellipsometry)."], "ground_state": {"method": "r²SCAN+rVV10", "program": "dft", "energy_above_hull_meV_per_atom": 27, "magnetic_order": "none"}, "notes_on_the_results": {"notes": ["Every transition is moved up by 0.34 eV, which makes the least direct gap 2.01 eV, as in HSE06. The band gap in HSE06 is 1.89 eV, and without phonons nothing is absorbed between the two.", "The transition across r²SCAN+rVV10's least direct gap, at H, is allowed: its Kane energy 2|p|²/m is 3.21 eV, as a mean over polarisations (4.8 across c and 0.00 along c).", "Some polarisation reaches 1 per μm at 2.01 eV, and at 2.84 eV all of them do, a spread of 0.83 eV. By axis, it is first reached at 2.01 eV across c and 2.84 eV along c.", "Up to 9 eV, the mean ε₂, smoothed, has peaks of 14 at 3.1 eV, 12 at 4.9 eV, 12 at 6.1 eV and 6.1 at 8.8 eV.", "Light of 589 nm lies above the direct gap, so the index there is the real part of a complex one, which we haven't tested and which can change fast with the wavelength. The mean index rises by 0.1335 from 656 to 486 nm, for an Abbe number of 22.7, which doesn't count, since the crystal absorbs at or near those wavelengths.", "The mean indices, the absorption, its onsets and the efficiency are from n and k averaged over the three principal polarisations, whose permittivities are the eigenvalues of the complex tensor. The electronic permittivity is the mean of those eigenvalues in the static limit, and so needn't be the mean index squared. At 589 nm the three polarisations have indices of 2.93, 4.60 and 4.60, and coefficients 4πk/λ of under 0.01, 15 and 15 per μm. Where the polarisations differ much, a real film or powder can be far from their mean, depending on its grains' size and orientation.", "Sunlight (AM1.5G) offers 17.2 mA/cm² above the band gap of 1.89 eV, of which a film 500 nm thick on a mirror, with no reflection at its front, absorbs 14.3 by direct transitions. With only the radiative loss of a perfect absorber with that gap, a film's efficiency would be 20.8%.", "Spin–orbit coupling, which is left out, narrows the least direct gap by 0.35 eV, and may move the onsets by as much. A solar cell's efficiency could be far from this one.", "The remaining notes are on the crystal's structure and ground state.", "The crystal lies 27 meV per atom above another structure of this formula, a measured one (COD 9012193) in space group P6_3/mmc."]}, "run_times": {"this_property": ["HSE06 single point with band energies (3 atoms, 256 k-points, bands at 4 k-points): 12 s on 16 vCPUs (AMD EPYC).", "r²SCAN+rVV10 single point with independent-particle optics, 2 runs (3 atoms, 324 k-points): 7 s (1 k-point for the optics, 11 empty bands) and 46 s (19 empty bands) on 4 vCPUs (AMD EPYC).", "Together these used 6.7 vCPU-minutes."]}}